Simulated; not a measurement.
{"formula": "ZnAlAsSe", "space_group": "R3m", "property": "point defect", "of": {"defect": "Mg on Al's site"}, "method": {"name": "r²SCAN supercell at one k-point, searched from several starting structures in PBEsol, corrected for its size, and set against HSE06's band edges", "program": "VASP 6.6.1, with our DFT code for the band edges and the permittivity, and pydefect 0.10.1 for the correction", "known_error": "Twenty-four acceptors' levels were 0.26 eV from measured ones on average, and mostly too deep; formation energies were 0.5 eV off for Schottky and Frenkel pairs, nearly all in halides, and a like calculation of neutral oxygen vacancies was 0.8 eV off."}, "notes": ["Charges from +1 to −1 were calculated, in a supercell of 48 atoms whose images lie 10.6 Å apart. There, at one mean-value k-point, away from Γ, VASP relaxed six defect structures with PBEsol, and then, with r²SCAN, the best at each charge that the defect held. A relaxation stops, often at its first step in the second functional, once it is predicted to gain under 4 meV more in the first or 8 meV in the second, and that gain is counted. One that runs out of steps may have up to 50 meV left. The size correction (after Kumagai and Oba) uses a static permittivity of 10.0.", "The remaining notes are on the crystal's structure and ground state.", "The gap in r²SCAN is typically 20 to 30% too narrow, by our tests."], "caution": "Some of these results are doubtful; see the notes after them.", "values": {"host_band_gap_eV": 2.42, "stable_charges": [0, -1], "transition_levels": [{"charges": "0/-1", "above_valence_band_eV": 0.08, "below_conduction_band_eV": 2.34, "kind": "shallow acceptor"}], "formation_energy_with_fermi_level_at_valence_band_top_eV": {"0": 1.86, "-1": 1.94}, "formation_energy_with_fermi_level_in_mid_gap_eV": 0.73, "growth_for_these_energies": {"favours_the_defect": "most", "chemical_potentials_from_elements_at_0_K_eV": {"Mg": -1.46, "Al": -1.02}, "in_equilibrium_with": ["solid Zn₃As₂ from the Materials Project", "solid ZnAs₂ from the Materials Project", "solid MgSe from the Materials Project"]}}, "structure": {"cell": {"a": 4.011, "c": 19.629}, "sites": [["Zn", "3a", 0, 0, 0], ["Al", "3a", 0, 0, 0.496], ["As", "3a", 0, 0, 0.1234], ["Se", "3a", 0, 0, 0.6205]], "relaxed_in": "r²SCAN", "starting_structure": "a calculated one, made by putting other elements into a structure from the Materials Project or the Crystallography Open Database and relaxing it with the learned potential PET-OMat"}, "ground_state": {"method": "r²SCAN", "program": "our DFT code", "energy_above_hull_meV_per_atom": 1, "magnetic_order": "none"}, "notes_on_the_results": {"notes": ["Aligned by the mean electrostatic potential, HSE06's valence-band top lies 0.25 eV below r²SCAN's, and its conduction-band bottom 0.17 eV above r²SCAN's, whose gap is 2.00 eV with the supercell's settings. Unless it is said below, a deep level stays put while those edges move, so its depth changes by that edge's shift.", "The level (0/−1) is shallow: no deeper state of its hole was found by a search that began in PBEsol, and a hydrogen-like model with a calculated band mass of 0.58 free-electron masses binds it by roughly 0.079 eV.", "At a charge of −1, it has 1 Se at 2.52 Å and 3 As at 2.53 Å, where Al had 3 As at 2.44 Å and 1 Se at 2.44 Å.", "These energies put the crystal 1 meV per atom above its competing phases of other formulas, which is within the functional's error, so it is taken as level with them, which narrows the chemical potentials' range or fixes them.", "With the Fermi level less than 0.48 eV below the conduction-band bottom its energy is below zero, so it would form until it had pushed the Fermi level back.", "Only the nearest neighbours are listed, so longer bonds may be left out. HSE06 often makes so wide a gap too narrow, by a few tenths of an eV or, in the widest, by over 2 eV, so levels may lie further from one edge or both than is given, and one just inside the true gap may be missed. The edges' error also passes into the formation energies of charged states, and of those with a shallow or localised carrier."]}, "run_times": {"this_property": ["Our DFT code, r²SCAN single point (4 atoms, 108 k-points): 3 s on 4 vCPUs (AMD EPYC 9R45).", "Our DFT code, HSE06 single point (4 atoms, 108 k-points): 9 s on 16 vCPUs (AMD EPYC).", "Our DFT code, r²SCAN single point with band energies (4 atoms, 196 k-points, bands at 4 k-points): 8 s on 4 vCPUs (AMD EPYC).", "Our DFT code, r²SCAN DFPT Γ-point phonons, permittivity and Born charges with their ground state (4 atoms, 196 k-points, further k-points of its own for the field's response): 57 s on 4 vCPUs (Intel Xeon 6975P-C).", "pydefect, finite-size charge corrections, 5 runs: 2 to 3 s each on 4 vCPUs (AMD EPYC), summing to 13 s.", "Its runs, timed or not, include those on the perfect crystal, and any on an element, but not those behind its hull of competing phases."]}}